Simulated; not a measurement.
{"formula": "AgSbS2", "space_group": "C2/c", "property": "orbital make-up of the electronic states", "method": {"name": "r²SCAN, with Löwdin's projections of the states", "program": "our DFT code", "known_error": "In our tests on 61 crystals, our DFT code and VASP agreed within 0.05 eV on a centre and 1 point on a share nine times in ten, but another choice of orbitals often changes a share by 10 to 60% of itself, and typically moves a centre by 0.1 eV, or by 0.3 for an early metal's d and 0.7 for a metal's p."}, "notes": ["Our DFT code projects the states on free atoms' orbitals, made orthogonal by Löwdin's method, and our own script averages over energy, so counts and shares are approximate.", "A shell's centre is the mean energy of the middle 80% of its filled states, over all its element's atoms, and its marks are the means around their 10% and 90% points. Its count includes its share of the bonds, so a formally empty shell has one too.", "Energies are from the valence-band top, and states are counted down to −12 eV, or −17 for Sb 5s, Sb 5p and S 3p. A shell may have gaps between its marks, so its centre is a mean and needn't be a level. Weight in a distant band can pull a mark far out, and the centre too.", "The shares of the highest filled and the lowest empty state are means over any states that are degenerate with them. Those within 0.3 eV can differ, since a flatter band nearby can outweigh that state.", "The rest of the states lies in shells that aren't named, such as most elements' outer s, or in no orbital, as between the atoms. Most metals' empty p shells aren't projected on, so their neighbours' counts and shares take in part of that weight.", "These states are calculated without spin–orbit coupling, which would split Sb 5p.", "The remaining notes are on the crystal's structure and ground state.", "r²SCAN puts Cu's and Ag's filled d levels too high, so such a compound's gap is typically 0.6 to 1.1 eV too narrow, and can close."], "caution": "The crystal's structure or ground state is in some doubt; see the notes after the results.", "values": {"filled_shells": {"Ag 4d": {"electrons_per_atom": 9.8, "centre_eV": -3.08, "lower_mark_eV": -4.4, "upper_mark_eV": -1.4}, "Sb 5s": {"electrons_per_atom": 1.8, "centre_eV": -8.39, "lower_mark_eV": -13.8, "upper_mark_eV": -1.8}, "Sb 5p": {"electrons_per_atom": 2.4, "centre_eV": null, "lower_mark_eV": null, "upper_mark_eV": -1.2}, "S 3p": {"electrons_per_atom": 4.7, "centre_eV": -2.86, "lower_mark_eV": -5.7, "upper_mark_eV": -0.6}}, "shares_within_0.3_eV_of_the_valence_band_top_percent": {"S 3p": 59, "Ag 4d": 21, "Sb 5p": 8, "Sb 5s": 5, "the rest": 7}, "shares_within_0.3_eV_of_the_conduction_band_bottom_percent": {"Sb 5p": 55, "S 3p": 21, "Ag 4d": 3, "Sb 5s": 2, "the rest": 20}, "shares_of_the_highest_filled_state_percent": {"S 3p": 61, "Ag 4d": 21, "Sb 5p": 7, "Sb 5s": 6, "the rest": 6}, "shares_of_the_lowest_empty_state_percent": {"Sb 5p": 56, "S 3p": 19, "Ag 4d": 3, "Sb 5s": 2, "the rest": 21}}, "structure": {"cell": {"a": 12.793, "b": 4.625, "c": 13.279, "beta": 98.63}, "sites": [["Ag", "4a", 0, 0, 0], ["Ag", "4e", 0, 0.4905, 0.25], ["Sb", "8f", 0.2452, 0.0247, 0.8722], ["S", "8f", 0.1088, 0.3076, 0.4142], ["S", "8f", 0.1439, 0.1522, 0.6991]], "relaxed_in": "r²SCAN", "starting_structure": "a measured one from the Crystallography Open Database"}, "ground_state": {"method": "r²SCAN", "program": "our DFT code", "energy_above_hull_meV_per_atom": 0, "magnetic_order": "none"}, "notes_on_the_results": {"notes": ["Part of Sb 5p lies far down, among the s bands, which pull its lower mark down to −11.7 eV, and can pull its centre too, which comes out at −4.18 eV, so neither is given as a value.", "The remaining notes are on the crystal's structure and ground state.", "Learned potentials relaxed some other structures of this formula and put them higher, and DFT didn't calculate them, so one may still be lower."]}, "run_times": {"this_property": ["Our DFT code, r²SCAN single point with density of states (16 atoms, 108 k-points, 845-point k-mesh for the density of states): 75 s on 16 vCPUs (Intel Xeon)."]}}